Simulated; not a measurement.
{"formula": "C2H7NS", "space_group": "Cc", "property": "orbital make-up of the electronic states", "method": {"name": "r²SCAN+rVV10, with Löwdin's projections of the states", "program": "our DFT code", "known_error": "In our tests on 61 crystals, our DFT code and VASP agreed within 0.05 eV on a centre and 1 point on a share nine times in ten, but another choice of orbitals often changes a share by 10 to 60% of itself, and typically moves a centre by 0.1 eV, or by 0.3 for an early metal's d and 0.7 for a metal's p."}, "notes": ["Our DFT code projects the states on free atoms' orbitals, made orthogonal by Löwdin's method, and our own script averages over energy, so counts and shares are approximate.", "A shell's centre is the mean energy of the middle 80% of its filled states, over all its element's atoms, and its marks are the means around their 10% and 90% points. Its count includes its share of the bonds, so a formally empty shell has one too.", "What a shell has below the lowest energy that is counted, as in the 2s bands of N, O and F, is left out, so its count can be short.", "Energies are from the valence-band top, and states are counted down to −12 eV. A shell may have gaps between its marks, so its centre is a mean and needn't be a level. Weight in a distant band can pull a mark far out, and the centre too.", "The shares of the highest filled and the lowest empty state are means over any states that are degenerate with them. Those within 0.3 eV can differ, since a flatter band nearby can outweigh that state.", "The remaining notes are on the crystal's structure and ground state.", "In a crystal of molecules, the gap in r²SCAN+rVV10 was typically 35 to 45% narrower than by G₀W₀ in our tests."], "caution": "Some of these results are doubtful; see the notes after them.", "values": {"filled_shells": {"C 2p": {"electrons_per_atom": 2.9, "centre_eV": -5.85, "lower_mark_eV": -9.5, "upper_mark_eV": -3.7}, "H 1s": {"electrons_per_atom": 0.6, "centre_eV": -6.52, "lower_mark_eV": -9.9, "upper_mark_eV": -3.3}, "N 2p": {"electrons_per_atom": 3.7, "centre_eV": -7.99, "lower_mark_eV": -9.6, "upper_mark_eV": -4.2}, "S 3p": {"electrons_per_atom": 4.6, "centre_eV": -1.25, "lower_mark_eV": -4.4, "upper_mark_eV": -0.3}}, "shares_within_0.3_eV_of_the_valence_band_top_percent": {"S 3p": 82, "N 2p": 7, "H 1s": 6, "C 2p": 3, "the rest": 2}, "shares_within_0.3_eV_of_the_conduction_band_bottom_percent": {"H 1s": 29, "C 2p": 13, "S 3p": 12, "N 2p": 1, "the rest": 44}, "shares_of_the_highest_filled_state_percent": {"S 3p": 80, "H 1s": 8, "N 2p": 7, "C 2p": 3, "the rest": 1}, "shares_of_the_lowest_empty_state_percent": {"H 1s": 30, "C 2p": 13, "S 3p": 12, "N 2p": 1, "the rest": 43}}, "structure": {"cell": {"a": 5.199, "b": 9.13, "c": 8.779, "beta": 100.13}, "sites": [["C", "4a", 0, 0.0039, 0], ["C", "4a", 0.2334, 0.4895, 0.8978], ["H", "4a", -0.0212, 0.3726, 0.244], ["H", "4a", 0.0829, 0.4628, 0.9661], ["H", "4a", 0.1428, 0.0354, 0.9282], ["H", "4a", 0.151, 0.2891, 0.4018], ["H", "4a", 0.2325, 0.4036, 0.8111], ["H", "4a", 0.3031, 0.3414, 0.2496], ["H", "4a", 0.4949, 0.4072, 0.5829], ["N", "4a", 0.1622, 0.3694, 0.3169], ["S", "4a", 0.0985, 0.1665, 0.6019]], "relaxed_in": "r²SCAN+rVV10", "starting_structure": "a measured one from the Crystallography Open Database"}, "ground_state": {"method": "r²SCAN+rVV10", "program": "our DFT code", "energy_above_hull_meV_per_atom": 79, "magnetic_order": "none"}, "notes_on_the_results": {"notes": ["The rest of the states lies in shells that aren't named, such as most elements' outer s, or in no orbital, as between the atoms. At the conduction-band bottom it is so large that the named shells are a poor description."]}, "run_times": {"this_property": ["Our DFT code, r²SCAN+rVV10 single point with density of states (22 atoms, 108 k-points, 1,183-point k-mesh for the density of states): 51 s on 16 vCPUs (Intel Xeon)."]}}